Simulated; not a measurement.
{"formula": "Mg6Pt5Ag", "space_group": "P2/m", "property": "electric field gradients and quadrupole couplings", "method": {"name": "r²SCAN", "program": "dft", "known_error": "These runs use's own PAW data, which differ from the ground state's."}, "notes": ["The gradients are for atoms at rest. Vzz is the tensor's principal value of largest size. A coupling is the size of eQVzz/h, for the isotope's tabulated quadrupole moment Q (Stone, IAEA, INDC(NDS)-0833, 2021). A site's number counts its element's sites in the structure's order.", "Spin–orbit coupling is left out, which can move the gradients at and beside Pt. In our tests it moved some heavy elements' by next to nothing, and Bi's in Bi₂Se₃ by over half."], "caution": "Some of these results are doubtful; see the notes after them.", "values": {"sites": {"Mg1": {"Vzz_1e21_V_per_m2": -1.0, "asymmetry": 0.52, "isotope": "25Mg", "quadrupole_coupling_size_MHz": 4.81, "highest_NQR_line_MHz": 1.38}, "Mg2": {"Vzz_1e21_V_per_m2": -0.65, "asymmetry": 0.55, "isotope": "25Mg", "quadrupole_coupling_size_MHz": 3.13, "highest_NQR_line_MHz": 0.892}, "Pt1": {"Vzz_1e21_V_per_m2": -16.9, "asymmetry": 0.56, "Vzz_axis": "towards a neighbouring Pt"}, "Pt2": {"Vzz_1e21_V_per_m2": 16.6, "asymmetry": 0.18, "Vzz_axis": "at 48° to its shortest bond (to Mg)"}, "Pt3": {"Vzz_1e21_V_per_m2": 12.9, "asymmetry": 0.95, "Vzz_axis": "at 50° to its shortest bond (to Mg)"}, "Ag": {"Vzz_1e21_V_per_m2": 7.67, "asymmetry": 0.48}}}, "structure": {"cell": {"a": 4.627, "b": 5.975, "c": 6.958, "beta": 99.61}, "sites": [["Mg", "2i", 0, 0.243, 0], ["Mg", "4o", 0.3211, 0.2465, 0.6571], ["Pt", "1d", 0.5, 0, 0], ["Pt", "2m", 0.1736, 0, 0.3278], ["Pt", "2n", 0.1698, 0.5, 0.3259], ["Ag", "1e", 0.5, 0.5, 0]], "relaxed_in": "r²SCAN", "starting_structure": "a calculated one from the Alexandria database"}, "ground_state": {"method": "r²SCAN", "program": "dft", "energy_above_hull_meV_per_atom": 7, "magnetic_order": "none"}, "notes_on_the_results": {"notes": ["By Löwdin's projections in the DFT code, Pt1's d orbitals hold 9.44 electrons, and dxy + dx²−y² − (dxz + dyz)/2 − dz² is +0.08, with z along the axis of Vzz; Pt2's d orbitals hold 9.40 electrons, and dxy + dx²−y² − (dxz + dyz)/2 − dz² is −0.10, with z along the axis of Vzz; Pt3's d orbitals hold 9.42 electrons, and dxy + dx²−y² − (dxz + dyz)/2 − dz² is −0.05, with z along the axis of Vzz. These counts move charge from anions to cations, so they compare only between sites with like neighbours, and to about 0.03 electron. A positive imbalance makes Vzz more positive, but uneven p orbitals, which aren't counted, often outweigh it.", "The gradient at Pt1, Pt2 and Pt3 is what is left of large parts that cancel.", "At Mg1, Mg2 and Ag, a coarser mesh of k-points may change the gradient by up to a quarter, or by 0.04 × 10²¹ V/m² where it is small.", "We haven't compared a gradient at Pt1, Pt2 and Pt3 with measurement, so the known error doesn't cover it.", "Where the asymmetry is near 1, Vzz's sign and axis say little."]}, "run_times": {"this_property": ["r²SCAN single point with electric field gradients (12 atoms, 972 k-points): 3.6 min on 4 vCPUs (Intel Xeon).", "r²SCAN single point with electric field gradients on a coarser k-mesh as a check (12 atoms, 490 k-points): 82 s on 4 vCPUs (Intel Xeon).", "r²SCAN single point (12 atoms, 490 k-points): 27 s on 16 vCPUs (Intel Xeon).", "Together these used 27 vCPU-minutes."]}}